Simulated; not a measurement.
{"formula": "Th6Cd7", "space_group": "Pbam", "property": "orbital make-up of the electronic states", "method": {"name": "r²SCAN, with Löwdin's projections of the states", "program": "our DFT code", "known_error": "In our tests on 61 crystals, our DFT code and VASP agreed within 0.05 eV on a centre and 1 point on a share nine times in ten, but another choice of orbitals often changes a share by 10 to 60% of itself, and typically moves a centre by 0.1 eV, or by 0.3 for an early metal's d and 0.7 for a metal's p."}, "notes": ["Our DFT code projects the states on free atoms' orbitals, made orthogonal by Löwdin's method, and our own script averages over energy, so counts and shares are approximate.", "A shell's centre is the mean energy of the middle 80% of its filled states, over all its element's atoms, and its marks are the means around their 10% and 90% points. Its count includes its share of the bonds, so a formally empty shell has one too.", "In our tests against measurement (in arXiv:1505.05245 and arXiv:2007.11150), r²SCAN put the d states of Zn and Cd 1.6 to 3.2 eV too high.", "Energies are from the Fermi level, and states are counted down to −12 eV, or −17 for Th 6d and Cd 4d. A shell may have gaps between its marks, so its centre is a mean and needn't be a level. Weight in a distant band can pull a mark far out, and the centre too.", "Densities of states are of both spins, and are converged to about 5%, except beside narrow peaks and in dips. Those at the Fermi level are averaged over about 0.1 eV, so beside a steep edge they take in its tail.", "The rest of the states lies in shells that aren't named, such as most elements' outer s, or in no orbital, as between the atoms. Most metals' empty p shells aren't projected on, so their neighbours' counts and shares take in part of that weight.", "The d shell of Th is wide enough to take in part of the neighbours' states, so its weight in the filled states and at the Fermi level can be too high.", "The f shell of Th is empty in the free atom, so its count is mixed in from other states, and its weight in the filled states and at the Fermi level depends much on the projection.", "These states are calculated without spin–orbit coupling, which would split Th 5f and Th 6d."], "structure": {"cell": {"a": 9.882, "b": 11.62, "c": 6.017}, "sites": [["Th", "4g", 0.0522, 0.373, 0], ["Th", "4g", 0.168, 0.0869, 0], ["Th", "4h", 0.1556, 0.5433, 0.5], ["Cd", "2b", 0, 0, 0.5], ["Cd", "4h", 0.0985, 0.2463, 0.5], ["Cd", "8i", 0.1526, 0.8198, 0.2452]], "relaxed_in": "r²SCAN", "starting_structure": "a measured one from the Crystallography Open Database"}, "values": {"filled_shells": {"Th 6d": {"electrons_per_atom": 3.4, "centre_eV": -1.43, "lower_mark_eV": -4.1, "upper_mark_eV": -0.3}, "Th 5f": {"electrons_per_atom": 0.4, "centre_eV": -0.87, "lower_mark_eV": -3.2, "upper_mark_eV": -0.1}, "Cd 4d": {"electrons_per_atom": 9.9, "centre_eV": -8.99, "lower_mark_eV": -9.5, "upper_mark_eV": -8.5}}, "states_at_the_fermi_level_per_eV_per_atom": 0.71, "mean_states_per_eV_per_atom_in_ranges_from_the_fermi_level": {"−1.5 to 0 eV": 0.91, "−0.3 to 0 eV": 0.92, "0 to 0.3 eV": 0.72, "0 to 1.5 eV": 1.12}, "shares_at_the_fermi_level_percent": {"Th 6d": 62, "Th 5f": 16, "Cd 4d": 1, "the rest": 21}, "states_at_the_fermi_level_per_eV_per_atom_of_its_element": {"Th 6d": 0.95, "Th 5f": 0.25, "Cd 4d": 0.013}}, "ground_state": {"method": "r²SCAN", "program": "our DFT code", "energy_above_hull_meV_per_atom": 3, "magnetic_order": "none"}, "notes_on_the_results": {"notes": ["Within 1.5 eV of the Fermi level the density of states, per eV and atom and averaged over about 0.1 eV, is highest (2.12) at the upper end of that range. Within 1.5 eV of the Fermi level it is lowest (0.64) at the lower end of that range."]}, "run_times": {"this_property": ["Our DFT code, r²SCAN single point with density of states (26 atoms, 72 k-points, 462-point k-mesh for the density of states): 5.7 min on 16 vCPUs (Intel Xeon)."]}}